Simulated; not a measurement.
{"formula": "Pd15Zn4Bi", "space_group": "P4/mmm", "property": "Bader charges", "method": {"name": "r²SCAN, with Bader's analysis of the density", "program": "our DFT code", "known_error": "In our tests on over 100 crystals, our DFT code's and VASP's mean charges of an element differed by 0.01 e in the median, and by about 0.3 e at most, in perchlorates, where our DFT code's match a calculation with all the electrons."}, "notes": ["Sites are numbered by element in the order of the structure's list, and are given only where an element's atoms differ by 0.05 e or more.", "A Bader charge is not an oxidation state: in a salt it's usually smaller, and in an alloy it also counts how the atoms share the space.", "Our own script averages the atoms' charges, and gives any maximum of the density on a bond between two like atoms of a non-metal or metalloid to those atoms.", "Electrons between the atoms, as in an electride, count as an atom's unless the density has a maximum there.", "The values leave out spin–orbit coupling."], "structure": {"cell": {"a": 3.976, "c": 19.068}, "sites": [["Pd", "1a", 0, 0, 0], ["Pd", "2e", 0, 0.5, 0.5], ["Pd", "2g", 0, 0, 0.2091], ["Pd", "2g", 0, 0, 0.4036], ["Pd", "4i", 0, 0.5, 0.1114], ["Pd", "4i", 0, 0.5, 0.3069], ["Zn", "2h", 0.5, 0.5, 0.21], ["Zn", "2h", 0.5, 0.5, 0.4028], ["Bi", "1c", 0.5, 0.5, 0]], "relaxed_in": "r²SCAN", "starting_structure": "a calculated one from the Alexandria database"}, "values": {"mean_charges_e": {"Pd": -0.2, "Zn": 0.57, "Bi": 0.72}, "charges_of_unlike_sites_e": {"Pd1": -0.27, "Pd2": -0.2, "Pd3": -0.17, "Pd4": -0.17, "Pd5": -0.21, "Pd6": -0.2}, "mean_basin_volumes_Å3": {"Pd": 15.9, "Zn": 11.3, "Bi": 18.2}}, "ground_state": {"method": "r²SCAN", "program": "our DFT code", "energy_above_hull_meV_per_atom": 46, "magnetic_order": "none"}, "run_times": {"this_property": ["Our DFT code, r²SCAN single point with Bader charges (20 atoms, 864 k-points): 62 s on 16 vCPUs (Intel Xeon)."]}}